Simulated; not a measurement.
{"formula": "Ba4MgPu3O12", "space_group": "C2/m", "property": "relaxed structure and formation energy", "method": {"name": "r²SCAN+U (U = 1 eV on Pu)", "program": "dft", "known_error": "On 18 oxides and halides of Np and Pu in our tests, each left out of the fit of its elements' energies, it missed measured formation enthalpies by 0.04 eV per atom on average, but, partly against estimated enthalpies, it put some halides 0.05 to 0.27 too low."}, "notes": ["A learned potential took the relaxation's first steps, and DFT finished it. No distortion of lower symmetry was looked for, except any that an order of spins or orbitals brings, so the crystal may be unstable against one.", "The values with spin–orbit coupling rest on a further run, with no atom moved and the spins started along c. All the others leave it out.", "The hull is built from a list of measured and predicted phases of these elements, in the same method. Most of those were relaxed by a learned potential and then loosely by DFT, which in a few left the potential's cell as it was.", "The energies of the metals with a U, and of O₂, F₂ and Cl₂, each have a shift that is fitted to measured formation enthalpies.", "The density takes Pu's mass number as 244.", "A label such as Ba1 counts that element's sites, in the structure's order.", "The crystal's structure is within 0.1 Å of space group I4/m.", "The formation energy is relative to bcc Ba, hcp Mg, Pu's fitted energy and O₂'s fitted energy.", "Our list of phases has no other structure of this formula, so none was compared.", "The moments on plutonium are the spins alone, without the orbital moment, which opposes the spin and is usually as large or larger. The real moments on plutonium, and their order, may be quite different, or they may vanish.", "Plutonium has no stable isotope, so this crystal is radioactive.", "The formation energy isn't corrected for spin–orbit coupling.", "In our tests on NpO₂ and PuO₂, the gap in r²SCAN+U was 0.9 to 1.4 eV too narrow (against the measured gaps in McCleskey et al., J. Appl. Phys. 113, 013515, 2013).", "With spin–orbit coupling a gap in r²SCAN+U is usually too narrow, so it needn't be nearer the real one than the gap without.", "r²SCAN+U can choose the wrong magnetic order, or give one to a crystal that really has none.", "With a U, an order of the f orbitals can distort a crystal far more than it really does."], "caution": "Some of these results are doubtful; see the notes after them.", "structure": {"cell": {"a": 12.091, "b": 8.693, "c": 8.552, "beta": 134.82}, "sites": [["Ba", "4e", 0.25, 0.25, 0], ["Ba", "4f", 0.25, 0.25, 0.5], ["Mg", "2a", 0, 0, 0], ["Pu", "2b", 0, 0.5, 0], ["Pu", "2c", 0, 0, 0.5], ["Pu", "2d", 0, 0.5, 0.5], ["O", "4g", 0, 0.2493, 0], ["O", "4h", 0, 0.2503, 0.5], ["O", "4i", 0.033, 0, 0.2916], ["O", "4i", 0.2446, 0, 0.7839], ["O", "4i", 0.2603, 0, 0.2252], ["O", "4i", 0.4557, 0, 0.7003]], "relaxed_in": "r²SCAN+U (U = 1 eV on Pu)", "before_relaxation": {"source": "a calculated one from the Alexandria database", "space_group": "Im-3m", "cell": {"a": 8.65}, "sites": [["Ba", "8c", 0.25, 0.25, 0.25], ["Mg", "2a", 0, 0, 0], ["Pu", "6b", 0, 0.5, 0.5], ["O", "12d", 0.25, 0, 0.5], ["O", "12e", 0.2555, 0, 0]]}}, "values": {"formation_energy_eV_per_atom": -3.196, "energy_above_hull_meV_per_atom": 19, "band_gap_eV": 1.24, "density_g_per_cm3": 7.8, "volume_Å3_per_atom": 15.94, "magnetic_order": "ferrimagnetic", "kind_of_order_is_decided_in_this_method": true, "net_moment_μB_per_formula_unit": 4.0, "band_gap_with_spin_orbit_eV": 0.98, "dimensions_of_bonding": 3, "is_polar": false, "nearest_neighbours_Å": {"Pu–O": 2.08, "Mg–O": 2.17, "Ba–O": 2.8}, "neighbours": {"Ba1 and Ba2": "12 O at 2.80 to 3.33 Å [BaO₁₂ cuboctahedron]", "Mg": "6 O (2 at 2.17, 2 at 2.23 and 2 at 2.25 Å) [MgO₆ octahedron]", "Pu1": "6 O (2 at 2.18 and 4 at 2.22 Å) [PuO₆ octahedron]", "Pu2 and Pu3": "6 O at 2.08 to 2.18 Å [PuO₆ octahedron]", "O1": "1 Mg at 2.17 Å, 1 Pu at 2.18 Å and 4 Ba (2 at 3.02 and 2 at 3.03 Å)", "O2": "2 Pu at 2.17 and 2.18 Å (180° apart) and 4 Ba (2 at 3.02 and 2 at 3.03 Å)", "O3 and O5": "1 Pu at 2.08 Å, 1 Mg at 2.23 to 2.25 Å and 4 Ba (2 at 2.85 to 2.86 and 2 at 3.26 to 3.27 Å)", "O4 and O6": "2 Pu at 2.12 to 2.22 Å (160 to 162° apart) and 4 Ba (2 at 2.80 to 2.82 and 2 at 3.29 to 3.33 Å)"}, "shortest_distances_of_other_pairs_Å": {"Ba–Mg": 3.72, "Ba–Pu": 3.72}, "lowest_mixture_of_other_formulas": [{"formula": "BaPuO3", "space_group": "Pnma", "share_of_atoms": 0.5, "formation_energy_eV_per_atom": -3.381, "structure_is_from": "the Materials Project"}, {"formula": "Ba2MgPuO6", "space_group": "Fm-3m", "share_of_atoms": 0.5, "formation_energy_eV_per_atom": -3.049, "structure_is_by_analogy": true}], "energy_above_that_mixture_meV_per_atom": 19}, "notes_on_the_results": {"notes": ["The crystal's relaxation began in space group Im-3m with 20 atoms in the primitive cell, and didn't keep that symmetry.", "Through its 12 O, each Ba shares faces with 6 Ba, 2 Mg and 6 Pu, and corners with 12 Ba. Through its 6 O, Mg shares faces with 8 Ba, and corners with 6 Pu. Through its 6 O, each Pu shares faces with 8 Ba, and corners with 2 Mg and 4 Pu (Pu–O–Pu 160 to 180°).", "Occupations of the f shells' natural orbitals, out of 1 for each spin, with U = 1 eV on Pu: Pu3, majority 0.99 × 3, 0.39, 0.30, 0.25, 0.05 and minority 0.24, 0.19, 0.18, 0.09, 0.08, 0.07, 0.00; Pu2, majority 0.99 × 2, 0.98, 0.39, 0.34, 0.25, 0.05 and minority 0.23, 0.19, 0.17, 0.09, 0.08, 0.06, 0.00; Pu1, majority 0.99 × 3, 0.97, 0.20, 0.16, 0.15 and minority 0.13, 0.12, 0.11, 0.05 × 2, 0.04, 0.00. These 5f orbitals are found without spin–orbit coupling, which would mix them, so the real states are combinations of them.", "The electrons with a U may settle in several states, and this is the lowest that a search found in this cell. The orbitals with a U have less symmetry than the starting structure, and the atoms were free to follow.", "Whether the band gap is direct is left open, since the calculated cell is nearly 2 copies of a smaller one, whose bands it folds together."]}, "run_times": {"relaxation_and_ground_state": ["The learned potential PET-OMat, first guess at the structure, which DFT may not use (20 atoms): 8 s on 4 vCPUs (Intel Xeon).", "r²SCAN+U single point, 6 runs (20 atoms, 3×3×3 k-mesh, spin-polarised): 29 s to 2.1 min each on 4 vCPUs (Intel Xeon), summing to 8.6 min.", "r²SCAN+U single point, 23 runs (spin-polarised, light settings): from 27 s (20 atoms, 3×3×3 k-mesh) to 2.6 min (40 atoms, 18 k-points) on 16 vCPUs, summing to 26 min.", "r²SCAN+U search for the lowest filling of the orbitals, 3 runs (20 atoms, spin-polarised, light settings): from 43 s (8 k-points) to 14 min (2×2×2 k-mesh) on 4 vCPUs (Intel Xeon), summing to 23 min.", "r²SCAN+U relaxation, 5 runs (20 atoms, spin-polarised): from 2.0 min (4×4×4 k-mesh, 6 steps) to 37 min (4×4×4 k-mesh, 28 steps) on 16 vCPUs, summing to 54 min.", "r²SCAN+U single point with band energies, 3 runs (20 atoms, spin-polarised): from 72 s (5×5×5 k-mesh, bands at 29 k-points) to 77 s (5×5×5 k-mesh, bands at 126 k-points) on 16 vCPUs, summing to 3.7 min.", "r²SCAN+U+SOC single point with band energies, 2 runs (20 atoms, 3×3×3 k-mesh): 20 min (bands at 17 k-points) and 27 min (with a search for the band edges over many further k-points) on 16 vCPUs (Intel Xeon).", "Together these used 37 vCPU-hours."]}}